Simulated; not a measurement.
{"formula": "NaTaO3", "space_group": "Pnma", "property": "spin–orbit splittings at the band edges", "method": {"name": "r²SCAN with spin–orbit coupling", "program": "dft", "known_error": "In our tests on 11 semiconductors with no atom heavier than tellurium, r²SCAN's split-off energies were typically 5% under the measured ones (in Carrier and Wei, arXiv:cond-mat/0403409), while its gaps are usually too narrow, and its spin splittings have had only one test against measurement (Sakano et al., arXiv:1205.3005)."}, "notes": ["The bands, and so the gap, were made self-consistent with spin–orbit coupling, with no atom moved.", "The crystal has an inversion, which with time reversal keeps every level twofold, so no band's spins are split.", "Coordinates of k are in the reciprocal axes of the conventional cell.", "The remaining notes are on the crystal's structure and ground state.", "In a wide-gap oxide of Ti, V, Nb, Ta, Mo or W, the gap in r²SCAN is typically 0 to 15% below the measured edge of absorption, by our tests.", "With spin–orbit coupling a gap in r²SCAN is usually too narrow, so it needn't be nearer the real one than the gap without."], "caution": "Some of these results are doubtful; see the notes after them.", "structure": {"cell": {"a": 5.522, "b": 7.77, "c": 5.455}, "sites": [["Na", "4c", 0.0258, 0.25, 0.5047], ["Ta", "4a", 0, 0, 0], ["O", "4c", -0.0139, 0.25, 0.0693], ["O", "8d", 0.2129, 0.5355, 0.2881]], "relaxed_in": "r²SCAN", "starting_structure": "a measured one from the Crystallography Open Database"}, "values": {"r²SCAN_gap_without_the_coupling_eV": 3.23, "r²SCAN_gap_with_the_coupling_eV": 3.12, "valence_top_at": "near k = (0.08, 0, 0.08)", "conduction_bottom_at": "Γ", "valence_spin_splitting_meV": 0, "valence_spin_splitting_coefficient_α_eV_Å": 0, "conduction_spin_splitting_meV": 0, "conduction_spin_splitting_coefficient_α_eV_Å": 0}, "measured": ["Measured: band gap 4.0 eV (perovskite, powder, solid-state synthesis at 850 °C).", "Measured: band gap 4.0 eV (perovskite, approximate)."], "ground_state": {"method": "r²SCAN", "program": "dft", "energy_above_hull_meV_per_atom": 0, "magnetic_order": "none"}, "notes_on_the_results": {"notes": ["Without the coupling, the conduction edge at Γ has three levels within 94 meV. With it, the second pair of levels there lies 37 meV higher than the first, and the third 232 meV higher. The closest fit to one threefold level has a split-off energy of 199 meV, with the reverse of the coupling's sign in p orbitals. That doesn't count as a value, since without the coupling another level lies only 85 meV beyond them, and may be among those pairs.", "Without the coupling, the valence edge isn't a threefold level that lies clear of the other bands, so it gets no split-off energy."]}, "run_times": {"this_property": ["r²SCAN+SOC single point with band energies (20 atoms, 36 k-points, with a search for the band edges over many further k-points): 15 s on 16 vCPUs (AMD EPYC)."]}}